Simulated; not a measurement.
{"formula": "Zn2Ti3O8", "space_group": "P4_332", "property": "point defect", "of": {"defect": "Zn on Ti's site"}, "method": {"name": "HSE06 supercell at one k-point, with the atoms held where r²SCAN left them after a search in PBEsol, and corrected for its size", "program": "VASP 6.6.1, with our DFT code for the band gap and the permittivities, and pydefect 0.10.1 for the correction", "known_error": "This sort of defect wasn't checked systematically, but donors' levels deeper than 0.1 eV were 0.3 eV from measured ones on average, and anion vacancies' 0.5 eV; it binds localised holes less deeply than our study in r²SCAN, by up to 2 eV in the widest gaps."}, "notes": ["Charges from 0 to −2 were calculated, in a supercell of 104 atoms whose images lie 11.8 Å apart. There, at one mean-value k-point, away from Γ, VASP relaxed nine defect structures with PBEsol, and then, with r²SCAN, the best at each charge that the defect held. A relaxation stops, often at its first step in the second functional, once it is predicted to gain under 4 meV more in the first or 8 meV in the second, and that gain is counted. One that runs out of steps may have up to 50 meV left. The size correction (after Kumagai and Oba) uses a static permittivity of 23.", "Each charge's spin was chosen at a k-point that splits degenerate levels, and in PBEsol unless another came close there, so a higher one may be the true one. Only the nearest neighbours are listed, so longer bonds may be left out.", "In such a compound of Ti, HSE06's gap may be too wide as well as too narrow, and the levels' depths err with it.", "The remaining notes are on the crystal's structure and ground state.", "In a wide-gap oxide of Ti, V, Nb, Ta, Mo or W, the gap in r²SCAN is typically 0 to 15% below the measured edge of absorption, by our tests."], "caution": "Some of these results are doubtful; see the notes after them.", "structure": {"cell": {"a": 8.375}, "sites": [["Zn", "8c", 0.2565, 0.2565, 0.2565], ["Ti", "12d", 0.125, 0.3628, 0.8872], ["O", "8c", 0.3916, 0.3916, 0.3916], ["O", "24e", 0.1071, 0.1397, 0.3911]], "relaxed_in": "r²SCAN", "starting_structure": "a calculated one from the Open Quantum Materials Database"}, "values": {"host_band_gap_eV": 4.42, "stable_charges": [0, -1, -2], "further_charges_may_be_stable": true, "transition_levels": [{"charges": "0/-1", "above_valence_band_eV": 0.71, "below_conduction_band_eV": 3.71}, {"charges": "-1/-2", "above_valence_band_eV": 1.18, "below_conduction_band_eV": 3.23}]}, "ground_state": {"method": "r²SCAN", "program": "our DFT code", "energy_above_hull_meV_per_atom": 0, "magnetic_order": "none"}, "notes_on_the_results": {"notes": ["VASP then ran HSE06 on four of the defect's structures and on the perfect cell, with the atoms held. Those are the states that were stable in r²SCAN or might become so, and the hybrid hasn't tested any other charge. The valence-band top is the perfect cell's highest level, moved by r²SCAN's step from its k-point to the true top, and the gap of 4.4 eV is HSE06's by our DFT code.", "As the Fermi level rises through the gap, the defect's charge goes from 0 to −1, then −2. (0/−1) lies 0.71 eV above the valence-band top and 3.71 eV below the conduction-band bottom. (−1/−2) lies 1.18 eV above the valence-band top and 3.23 eV below the conduction-band bottom. No positive state was found to be stable in the gap.", "Counting from the valence-band top, the study from r²SCAN's energies, in the same gap, has (0/−1) unsettled at 1.03 eV; (−1/−2) at 1.63 eV. That study's energy at a charge of −1 isn't plain r²SCAN's, whose self-interaction tends to spread a carrier. The trapped hole's energy is taken from its orbital, as calculated in the same structure without that carrier.", "At a charge of −2, it has 6 O at 1.98 to 2.20 Å, where Ti had 6 O at 1.86 to 2.06 Å. At a charge of −1, with one unpaired electron and 86% of the atoms' spin on four O and one Zn, it has 6 O at 1.92 to 2.18 Å, where Ti had 6 O at 1.86 to 2.06 Å. At a charge of 0, with two unpaired electrons and 81% of the atoms' spin on six O and one Zn, it has 6 O at 1.96 to 2.05 Å, where Ti had 6 O at 1.86 to 2.06 Å.", "With self-interaction taken out, the study in r²SCAN traps a hole 1.63 eV from the valence-band top, at a charge of −1. Methods can differ by half an eV or more on such a carrier, even on one structure.", "No run was made at a positive charge, since the search stops where PBEsol shows no level of the defect's own for more holes, so such a state isn't ruled out.", "The remaining notes are on the crystal's structure and ground state.", "Learned potentials relaxed some other structures of this formula and put them higher, and DFT didn't calculate them, so one may still be lower."]}, "run_times": {"this_property": ["Our DFT code, r²SCAN single point (52 atoms, 3×3×3 k-mesh): 46 s on 4 vCPUs (Intel Xeon Platinum 8259CL).", "Our DFT code, HSE06 single point with band energies (52 atoms, 3×3×3 k-mesh, bands at 1 k-point): 3.3 min on 32 vCPUs (AMD EPYC).", "Our DFT code, r²SCAN single point with band energies (52 atoms, 32 k-points, bands at 4 k-points): 13 s on 16 vCPUs (AMD EPYC).", "Our DFT code, r²SCAN DFPT Γ-point phonons, permittivity and Born charges with their ground state (52 atoms, 3×3×3 k-mesh, further k-points of its own for the field's response): 6.8 min on 4 vCPUs (AMD EPYC 9R45).", "pydefect, finite-size charge corrections, 17 runs: 2 to 5 s each on 4 vCPUs (AMD EPYC), summing to 45 s.", "Its runs, timed or not, include those on the perfect crystal, and the semilocal search for the defect's structures."]}}